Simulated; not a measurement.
{"subject": "A step of wet etching: the Si–H bond of Si–H at a corner of a ten-atom cage cut from silicon and capped with H, as on a (111) face, attacked in water by H₂O₂, as an oxidant, with 3 further water molecules", "context": "The cluster is a free molecule that stands for one site of silicon, with no lattice to hold it. The etchant is met in peroxide baths. Clusters and etchants are crossed systematically, so this needn't be a workable etch, and one step's rate isn't a film's etch rate.", "cluster_smiles": "[SiH2]1[SiH]2[SiH2][SiH]3[SiH2][SiH]1[SiH2][Si:1]([H:2])([SiH2]2)[SiH2]3", "etchant_smiles": "[OH:3][OH:4]", "numbered_atoms": "1 is the centre, 2 leaves it, and 3 or an atom like it attacks, and parts from 4. Protons on N, O, S and halogens are free to move, so the names are of the starting forms.", "total_charge": 0, "method": {"search": "A learned potential (OrbMol-v2), with a correction for the solvent that we fitted to DFT, searched at random for the complexes, intermediates and saddles, with protons passing directly or by way of the other molecules. It kept only paths on which the named etchant breaks the named bond, though a water may bind the centre too, and which leave the cluster's other bonds whole. So an attack by another of the molecules, on another bond or on a capping group may be faster. Most of that search ran on a quicker network that we taught to copy the potential, which then refined the lowest. A further search sought only a 1,2-shift, in which the oxidant's O binds one end of the bond, and the other end moves on to it as the oxidant splits. All structures are closed shells, so no path by way of radicals, or of the solid's own electrons and holes, was searched.", "structures_and_vibrations": "B3LYP-D4 in PySCF, in a C-PCM continuum of water with SMD's radii (but at least 2 Å for metals), then converged the lowest candidates, followed each saddle downhill to both its ends by relaxations in short steps, and gave the vibrations, by differences of its forces. Its basis is def2-SVP on H to F, and def2-TZVP on heavier atoms without the main groups' f functions, with diffuse functions on N, chalcogens and halogens. Every structure, vibration and energy here is from DFT or beyond. ", "energies": "Final energies are single points by PySCF, in the def2-TZVPD basis with density fitting, in SMD's continuum of water at 25 °C, with SMD18's radii for Br and I and at least 2 Å for each metal. Elements past Kr have def2's scalar-relativistic core potentials, and there is no other relativity, no spin–orbit coupling and no counterpoise correction. The second continuum is C-PCM, with 1.2 times the van der Waals radii (1.32 Å for H, and at least 2.4 Å for metals) and no surface tensions. The values in a vacuum are on the same structures. There most ions with two or more negative charges don't bind their last electrons, which only the basis holds in. CCSD(T) is a composite estimate of its basis limit in a vacuum, with ωB97M-V's solvation energy added: Hartree–Fock in quadruple zeta, MP2's correlation extrapolated from triple and quadruple zeta (both by PySCF), and Psi4's DLPNO-CCSD(T) less its local MP2 in triple zeta, with its normal cut-offs, but for a tight one on pairs and looser ones on triples. The bases are jun-cc-pV(n+d)Z for H, B to F and Al to Cl, cc-pwCVnZ for the d block, and aug-cc-pwCVnZ less its highest diffuse shell for the heavier p block, with core potentials from Cu on. The d block's outer cores and the heavier p block's d shells are correlated, and other cores are frozen. On 14 small reactions of ours, the local approximation was 0.014 eV (0.6% of their mean size) from canonical CCSD(T) on average, and at most 0.04 eV (3%), and bound every complex a little too weakly.", "charges_and_bond_orders": "Charges, Wiberg's bond orders (both in intrinsic atomic orbitals) and frontier levels are ωB97M-V's in SMD. Atoms are numbered by their lines in that point's own structure, and angles are in degrees.", "free_energies": "A free energy adds to each method's energy the zero-point and thermal terms of a rigid rotor and harmonic oscillator, with Grimme's free-rotor entropy for soft modes, at 1 mol/L. Each state is the lowest arrangement that was found for it, with no symmetry number or entropy of conformers, so values are for one bond. Changes of conformer and of hydrogen bonds, the moves of protons away from an intermediate's centre or within the reactants' and products' complexes, and a metal's uptake of water are all taken to be fast.", "barriers_and_rates": "The barrier is the largest rise in free energy along the path, from the separate reactants, their complex, or any intermediate that is reached before that rise's top. B3LYP-D4, with estimated thermal terms, judges which minima off the path are so reached. But where such a minimum seemed deep enough to raise the barrier, and its way in lay within about 30 kJ/mol of that top, ωB97M-V at 25 °C settles it for all methods. Every method's barrier is along the path that is lowest by ωB97M-V, which needn't be its own lowest. Rates are Eyring's, with no tunnelling or recrossing. The continuum is that of pure water at 25 °C at every temperature, which is a rough stand-in for a hot or concentrated bath, and its own entropy is counted in the energy. Bringing molecules together costs a gas's entropy here, so a barrier from the separate reactants probably grows too fast with temperature, by roughly 15 kJ/mol in 100 K, and these rates give no reliable activation energy."}, "known_errors": "These calculations missed their check against measurements, in every method. On 31 measured rates of molecules in water, ωB97M-V's barriers are 13 kJ/mol (17%) off on average, which is over a hundredfold in rate. It orders 49 of 53 clearly different pairs of molecules' rates rightly, but its differences are about as far off as the measured ones are large. Against 19 etch rates of Si, Ge and their compounds, each taken as one site's barrier, it's 27 kJ/mol (30%) off, and orders only 16 of 21 clear pairs rightly, so it doesn't predict selectivities. Its 22 activation energies are 30 kJ/mol (51%) too low on average. No molecule tested an oxidation, fluoride's attack on Si, or any bond of Si or Ge but Si–O, and nothing tested HfO₂, ZrO₂, a low-k film or any III–V compound but AlN. For Si–Si and Si–H bonds, ωB97M-V's barriers are 4 kJ/mol (5%) off on average against five etch rates of silicon, in baths with no oxidant. In our oxidations by peroxides, ωB97M-V is on average 14 kJ/mol (about 12% of the barrier) above CCSD(T) at 100 highest saddles whose O–O is over 1.7 Å, by up to 49, but on average level with it at 292 shorter ones. So a barrier with a long O–O is probably too high, and its choice between two mechanisms with unlike O–O lengths is unreliable. The products' complex is the lowest oxidised form that was found, which may lie further steps beyond the last saddle. In our own tests, three new searches in place of the one, with an earlier and less thorough way of following them up, moved 102 barriers by 4 kJ/mol (6%) on average, 13 of them by over 10, and by at most 26. Converging and vibrating the structures again in a triple-zeta basis on every atom moved 21 smaller cases' barriers by 1.2 kJ/mol (1.4%) on average, and by at most 4. The forces leave out the grid's response. Adding it, on a finer grid, moved 34 structures' free energies by 0.3 kJ/mol on average (0.4% of a typical barrier), and by at most 3.", "separate_reactants": {"about": "The zero of every level is the cluster alone at 1 mol/L, and the etchant together with its waters at 1 mol/L, each in the continuum.", "cluster": {"centre": "Si8", "centre's_charge": 0.03, "centre's_neighbours": [{"atoms": "Si8–H22", "group": "H, which leaves", "length_ang": 1.492, "bond_order": 0.96, "charge": -0.08}, {"atoms": "Si8–Si7", "group": "SiH₂(Si)", "length_ang": 2.347, "bond_order": 0.99, "charge": 0.24, "angle_from_the_leaving_atom": 110}, {"atoms": "Si8–Si9", "group": "SiH₂(Si)", "length_ang": 2.347, "bond_order": 0.99, "charge": 0.24, "angle_from_the_leaving_atom": 110}, {"atoms": "Si8–Si10", "group": "SiH₂(Si)", "length_ang": 2.347, "bond_order": 0.99, "charge": 0.24, "angle_from_the_leaving_atom": 110}], "highest_filled_eV": -9.508, "lowest_empty_eV": 0.382}, "etchant_with_its_waters": {"molecules": "H₂O₂ + 3 H₂O", "highest_filled_eV": -10.452}}, "mechanism": "oxidation in several steps", "lowest_path_found": [{"point": "the reactants' complex", "molecules": "Si₁₀H₁₆ + H₂O₂ + 3 H₂O", "free_energy_at_25_C_kJ_per_mol": {"ωB97M-V": 27.7, "PBE0-D3(BJ)": 26.3, "r²SCAN-D4": 28.2, "LC-ωPBE-D3(BJ)": 26.4, "ωB97M-V in C-PCM": 36.8}, "energy_without_thermal_terms_by_ωB97M-V_kJ_per_mol": -22.9, "centre": "Si8", "centre's_charge": 0.03, "centre's_neighbours": [{"atoms": "Si8–H9", "group": "H, which leaves", "length_ang": 1.492, "bond_order": 0.96, "charge": -0.08}, {"atoms": "Si8–Si7", "group": "SiH₂(Si)", "length_ang": 2.349, "bond_order": 0.99, "charge": 0.24, "angle_from_the_leaving_atom": 109}, {"atoms": "Si8–Si10", "group": "SiH₂(Si)", "length_ang": 2.348, "bond_order": 0.99, "charge": 0.23, "angle_from_the_leaving_atom": 110}, {"atoms": "Si8–Si11", "group": "SiH₂(Si)", "length_ang": 2.347, "bond_order": 0.99, "charge": 0.24, "angle_from_the_leaving_atom": 110}]}, {"point": "saddle 1", "what": "Between the two ends of its descents, Si8–O12 forms, H33 moves from O12 to O15 and H34 moves from O15 to O16.", "unstable_mode_per_cm": "370i", "that_mode_mostly_changes": ["O15–H34", "O16–H34"], "free_energy_at_25_C_kJ_per_mol": {"ωB97M-V": 105.2, "PBE0-D3(BJ)": 98.8, "r²SCAN-D4": 88.0, "LC-ωPBE-D3(BJ)": 111.0, "ωB97M-V in C-PCM": 116.1}, "energy_without_thermal_terms_by_ωB97M-V_kJ_per_mol": 53.7, "note": "By ωB97M-V, with the thermal terms, it lies under a neighbouring minimum, and so is no barrier from that side.", "centre": "Si8", "centre's_charge": 0.29, "centre's_neighbours": [{"atoms": "Si8–H9", "group": "H, which leaves", "length_ang": 1.493, "bond_order": 0.91, "charge": -0.13}, {"atoms": "Si8–Si7", "group": "SiH₂(Si)", "length_ang": 2.358, "bond_order": 0.94, "charge": 0.2, "angle_from_the_leaving_atom": 120}, {"atoms": "Si8–Si10", "group": "SiH₂(Si)", "length_ang": 2.348, "bond_order": 0.96, "charge": 0.2, "angle_from_the_leaving_atom": 118}, {"atoms": "Si8–Si11", "group": "SiH₂(Si)", "length_ang": 2.467, "bond_order": 0.8, "charge": 0.08, "angle_from_the_leaving_atom": 91}, {"atoms": "Si8–O12", "group": "O(O)", "length_ang": 2.054, "bond_order": 0.27, "charge": -0.51, "hydrogen_bonds_accepted": 2, "angle_from_the_leaving_atom": 86}], "other_changing_bonds": [{"atoms": "O12–H33", "length_ang": 1.565, "bond_order": 0.17}, {"atoms": "O15–H33", "length_ang": 1.023, "bond_order": 0.67}, {"atoms": "O15–H34", "length_ang": 1.273, "bond_order": 0.36}, {"atoms": "O16–H34", "length_ang": 1.154, "bond_order": 0.47}]}, {"point": "intermediate 1", "what": "an adduct", "molecules": "Si₁₀H₁₇O₂⁻ + H₃O⁺ + 2 H₂O", "free_energy_at_25_C_kJ_per_mol": {"ωB97M-V": 105.9, "PBE0-D3(BJ)": 100.5, "r²SCAN-D4": 90.0, "LC-ωPBE-D3(BJ)": 112.9, "ωB97M-V in C-PCM": 117.0}, "energy_without_thermal_terms_by_ωB97M-V_kJ_per_mol": 52.1, "centre": "Si8", "centre's_charge": 0.31, "centre's_neighbours": [{"atoms": "Si8–H9", "group": "H, which leaves", "length_ang": 1.499, "bond_order": 0.89, "charge": -0.14}, {"atoms": "Si8–Si7", "group": "SiH₂(Si)", "length_ang": 2.359, "bond_order": 0.94, "charge": 0.19, "angle_from_the_leaving_atom": 121}, {"atoms": "Si8–Si10", "group": "SiH₂(Si)", "length_ang": 2.349, "bond_order": 0.96, "charge": 0.21, "angle_from_the_leaving_atom": 117}, {"atoms": "Si8–Si11", "group": "SiH₂(Si)", "length_ang": 2.473, "bond_order": 0.79, "charge": 0.07, "angle_from_the_leaving_atom": 89}, {"atoms": "Si8–O12", "group": "O(O)", "length_ang": 2.012, "bond_order": 0.29, "charge": -0.51, "hydrogen_bonds_accepted": 2, "angle_from_the_leaving_atom": 85}]}, {"point": "saddle 2", "what": "Between the two ends of its descents, H9–O12 forms, Si8–H9 breaks and O12–O13 breaks.", "unstable_mode_per_cm": "548i", "that_mode_mostly_changes": ["H9–O12", "O12–O13"], "free_energy_at_25_C_kJ_per_mol": {"ωB97M-V": 145.6, "PBE0-D3(BJ)": 132.9, "r²SCAN-D4": 102.8, "LC-ωPBE-D3(BJ)": 167.7, "ωB97M-V in C-PCM": 150.4}, "energy_without_thermal_terms_by_ωB97M-V_kJ_per_mol": 97.6, "centre": "Si8", "centre's_charge": 0.36, "centre's_neighbours": [{"atoms": "Si8–H9", "group": "H, which leaves", "length_ang": 1.552, "bond_order": 0.7, "charge": -0.1}, {"atoms": "Si8–Si7", "group": "SiH₂(Si)", "length_ang": 2.353, "bond_order": 0.95, "charge": 0.2, "angle_from_the_leaving_atom": 121}, {"atoms": "Si8–Si10", "group": "SiH₂(Si)", "length_ang": 2.353, "bond_order": 0.95, "charge": 0.19, "angle_from_the_leaving_atom": 121}, {"atoms": "Si8–Si11", "group": "SiH₂(Si)", "length_ang": 2.435, "bond_order": 0.83, "charge": 0.12, "angle_from_the_leaving_atom": 87}, {"atoms": "Si8–O12", "group": "O(O)", "length_ang": 1.86, "bond_order": 0.4, "charge": -0.53, "hydrogen_bonds_accepted": 1, "angle_from_the_leaving_atom": 64}], "other_changing_bonds": [{"atoms": "H9–O12", "length_ang": 1.818, "bond_order": 0.15}, {"atoms": "O12–O13", "length_ang": 1.644, "bond_order": 0.75}]}, {"point": "the products' complex", "molecules": "Si₁₀H₁₆O + 4 H₂O", "free_energy_at_25_C_kJ_per_mol": {"ωB97M-V": -378.8, "PBE0-D3(BJ)": -379.3, "r²SCAN-D4": -379.8, "LC-ωPBE-D3(BJ)": -380.8, "ωB97M-V in C-PCM": -378.0}, "energy_without_thermal_terms_by_ωB97M-V_kJ_per_mol": -438.3, "centre": "Si8", "centre's_charge": 0.54, "centre's_neighbours": [{"atoms": "Si8–H9", "group": "H(O), which leaves", "length_ang": 2.299, "bond_order": 0, "charge": 0.38}, {"atoms": "Si8–Si7", "group": "SiH₂(Si)", "length_ang": 2.354, "bond_order": 0.95, "charge": 0.18}, {"atoms": "Si8–Si10", "group": "SiH₂(Si)", "length_ang": 2.354, "bond_order": 0.95, "charge": 0.2}, {"atoms": "Si8–Si11", "group": "SiH₂(Si)", "length_ang": 2.347, "bond_order": 0.97, "charge": 0.21}, {"atoms": "Si8–O12", "group": "OH", "length_ang": 1.675, "bond_order": 0.75, "charge": -0.88, "hydrogen_bonds_accepted": 1}]}], "barrier": {"at_25_C_kJ_per_mol": {"ωB97M-V": 145.6, "PBE0-D3(BJ)": 132.9, "r²SCAN-D4": 102.8, "LC-ωPBE-D3(BJ)": 167.7, "ωB97M-V in C-PCM": 150.4}, "range_over_the_methods_kJ_per_mol": 64.9, "that_range_as_percent_of_ωB97M-V's_barrier": 45, "by_ωB97M-V_it_runs": "from the separate reactants to saddle 2", "its_parts_by_ωB97M-V_kJ_per_mol": {"energy_in_a_vacuum": 64.7, "the_continuum": 32.9, "zero_point_energy": -4.8, "thermal_enthalpy": 1.7, "minus_T_times_entropy": 51.0}, "the_same_rise_by_the_structures'_B3LYP-D4_kJ_per_mol": 143.5}, "rates": [{"celsius": 25, "barrier_by_ωB97M-V_kJ_per_mol": 145.6, "log10_of_the_rate_per_second_with_1_mol_per_L_of_etchant": {"ωB97M-V": -12.7, "PBE0-D3(BJ)": -10.5, "r²SCAN-D4": -5.2, "LC-ωPBE-D3(BJ)": -16.6, "ωB97M-V in C-PCM": -13.6}, "log10_of_the_dilute_rate_constant_from_the_separate_reactants_by_ωB97M-V_L_per_mol_s": -12.7}, {"celsius": 80, "barrier_by_ωB97M-V_kJ_per_mol": 155.8, "log10_of_the_rate_per_second_with_1_mol_per_L_of_etchant": {"ωB97M-V": -10.2, "PBE0-D3(BJ)": -8.3, "r²SCAN-D4": -3.9, "LC-ωPBE-D3(BJ)": -13.5, "ωB97M-V in C-PCM": -10.9}}], "another_path": {"mechanism": "oxidation in one step", "points": ["the reactants' complex", {"point": "saddle 3", "what": "Between the two ends of its descents, Si8–O13 forms, H9–O13 forms, Si8–H9 breaks and O12–O13 breaks.", "unstable_mode_per_cm": "496i", "that_mode_mostly_changes": ["H9–O13", "O12–O13"], "free_energy_at_25_C_kJ_per_mol": {"ωB97M-V": 150.2, "PBE0-D3(BJ)": 138.4, "r²SCAN-D4": 112.7, "LC-ωPBE-D3(BJ)": 169.8, "ωB97M-V in C-PCM": 160.4}, "energy_without_thermal_terms_by_ωB97M-V_kJ_per_mol": 96.3, "centre": "Si8", "centre's_charge": 0.3, "centre's_neighbours": [{"atoms": "Si8–H9", "group": "H, which leaves", "length_ang": 1.533, "bond_order": 0.74, "charge": -0.09}, {"atoms": "Si8–Si7", "group": "SiH₂(Si)", "length_ang": 2.347, "bond_order": 0.96, "charge": 0.2, "angle_from_the_leaving_atom": 123}, {"atoms": "Si8–Si10", "group": "SiH₂(Si)", "length_ang": 2.423, "bond_order": 0.85, "charge": 0.13, "angle_from_the_leaving_atom": 89}, {"atoms": "Si8–Si11", "group": "SiH₂(Si)", "length_ang": 2.344, "bond_order": 0.97, "charge": 0.21, "angle_from_the_leaving_atom": 118}, {"atoms": "Si8–O13", "group": "O(O)", "length_ang": 1.971, "bond_order": 0.34, "charge": -0.54, "hydrogen_bonds_accepted": 1, "angle_from_the_leaving_atom": 61}], "other_changing_bonds": [{"atoms": "H9–O13", "length_ang": 1.816, "bond_order": 0.14}, {"atoms": "O12–O13", "length_ang": 1.636, "bond_order": 0.76}]}, "the products' complex"], "barrier_at_25_C_kJ_per_mol": {"ωB97M-V": 150.2, "PBE0-D3(BJ)": 138.4, "r²SCAN-D4": 112.7, "LC-ωPBE-D3(BJ)": 169.8, "ωB97M-V in C-PCM": 160.4}}, "rival_saddles": [{"between_the_same_states_as": "saddle 3", "point": "saddle 4", "what": "Between the two ends of its descents, Si8–O13 forms, H9–O13 forms, Si8–H9 breaks, O12–O13 breaks, H33 moves from O13 to O16, H35 moves from O14 to O15, H36 moves from O15 to O12 and H38 moves from O16 to O14.", "unstable_mode_per_cm": "852i", "that_mode_mostly_changes": ["H9–O13", "Si8–H9"], "free_energy_at_25_C_kJ_per_mol": {"ωB97M-V": 174.2, "PBE0-D3(BJ)": 133.7, "r²SCAN-D4": 92.3, "LC-ωPBE-D3(BJ)": 196.9, "ωB97M-V in C-PCM": 177.1}, "energy_without_thermal_terms_by_ωB97M-V_kJ_per_mol": 132.9, "centre": "Si8", "centre's_charge": 0.05, "centre's_neighbours": [{"atoms": "Si8–H9", "group": "H, which leaves", "length_ang": 1.636, "bond_order": 0.56, "charge": 0.07}, {"atoms": "Si8–Si7", "group": "SiH₂(Si)", "length_ang": 2.341, "bond_order": 0.99, "charge": 0.26, "angle_from_the_leaving_atom": 109}, {"atoms": "Si8–Si10", "group": "SiH₂(Si)", "length_ang": 2.343, "bond_order": 0.98, "charge": 0.27, "angle_from_the_leaving_atom": 105}, {"atoms": "Si8–Si11", "group": "SiH₂(Si)", "length_ang": 2.341, "bond_order": 0.99, "charge": 0.25, "angle_from_the_leaving_atom": 108}, {"atoms": "Si8–O13", "group": "OH(O)", "length_ang": 2.876, "bond_order": 0.13, "charge": -0.48, "hydrogen_bonds_accepted": 0, "angle_from_the_leaving_atom": 9}], "other_changing_bonds": [{"atoms": "H9–O13", "length_ang": 1.283, "bond_order": 0.35}, {"atoms": "O12–O13", "length_ang": 1.817, "bond_order": 0.59}, {"atoms": "O12–H36", "length_ang": 1.694, "bond_order": 0.12}]}], "net_reaction": {"about": "That bond's reaction with the neutral reagent, between separate molecules in the continuum with no explicit water, each at 1 mol/L but for water, which is pure. The path's own products may differ from these, as by taking up water. Against eight measured equilibria, ωB97M-V's net reactions are 28 kJ/mol (109%) too favourable for the four in which HF replaces a borate's OH, and 6 (47%) off on average for the rest.", "smiles": "OO + [SiH2]1[SiH]2[SiH2][SiH]3[SiH2][SiH]1[SiH2][SiH]([SiH2]2)[SiH2]3 >> O + O[Si]12[SiH2][SiH]3[SiH2][SiH]([SiH2][SiH]([SiH2]3)[SiH2]1)[SiH2]2", "free_energy_at_25_C_kJ_per_mol": {"ωB97M-V": -394.9, "PBE0-D3(BJ)": -389.1, "r²SCAN-D4": -391.7, "LC-ωPBE-D3(BJ)": -395.0, "CCSD(T)": -404.4, "ωB97M-V in C-PCM": -392.3}, "energy_without_thermal_terms_by_ωB97M-V_kJ_per_mol": -412.1}, "starts_in_the_search": 10962, "series": ["Si–H on cages cut from silicon, in which what changes is the site", "Si–H at a corner of a ten-atom cage cut from silicon and capped with H, as on a (111) face with each etchant"], "structures_ang": {"the separate cluster": ["Si 2.608 -0.470 -0.555", "Si 1.339 -1.629 1.045", "Si -0.480 -2.666 -0.016", "Si -1.821 -1.046 -1.058", "Si -0.543 0.114 -2.649", "Si 1.279 1.159 -1.601", "Si 0.479 2.664 0.014", "Si -0.793 1.516 1.619", "Si 0.545 -0.113 2.651", "Si -2.605 0.468 0.556", "H 3.126 -1.426 -1.574", "H 3.776 0.179 0.103", "H 2.189 -2.660 1.708", "H -1.287 -3.418 0.986", "H 0.016 -3.638 -1.030", "H -2.979 -1.706 -1.727", "H -0.052 -0.833 -3.688", "H -1.392 1.138 -3.322", "H 2.089 1.896 -2.615", "H -0.364 3.701 -0.643", "H 1.624 3.352 0.674", "H -1.299 2.478 2.642", "H -0.253 -0.840 3.678", "H 1.694 0.539 3.339", "H -3.433 -0.253 1.562", "H -3.466 1.494 -0.097"], "the reactants' complex": ["Si -2.468 3.527 -0.595", "Si -1.808 1.647 -1.835", "Si -2.749 -0.301 -0.927", "Si -2.144 -0.512 1.331", "Si -2.805 1.389 2.537", "Si -1.770 3.292 1.634", "Si 0.563 3.035 1.717", "Si 1.215 1.144 0.485", "H 2.698 1.001 0.542", "Si 0.529 1.465 -1.738", "Si 0.188 -0.740 1.434", "O 3.780 -2.167 0.856", "O 4.051 -3.567 0.627", "O 0.861 -2.737 -2.043", "O 1.599 -4.502 -0.008", "O 3.334 -1.517 -1.711", "H -3.950 3.675 -0.642", "H -1.867 4.752 -1.193", "H -2.240 1.801 -3.255", "H -4.231 -0.277 -1.073", "H -2.234 -1.483 -1.677", "H -2.791 -1.727 1.908", "H -2.420 1.229 3.967", "H -4.285 1.545 2.477", "H -2.170 4.500 2.414", "H 0.996 2.893 3.136", "H 1.219 4.252 1.162", "H 1.151 2.714 -2.261", "H 0.986 0.338 -2.596", "H 0.626 -0.874 2.852", "H 0.584 -1.976 0.713", "H 0.710 -3.133 -2.916", "H 1.279 -3.899 -0.718", "H 2.427 -1.856 -1.886", "H 0.062 -2.214 -1.863", "H 0.977 -4.372 0.724", "H 3.143 -3.940 0.442", "H 3.645 -1.825 -0.072", "H 3.310 -0.579 -1.950"], "saddle 1": ["Si 1.173 1.891 -1.721", "Si 2.061 2.087 0.441", "Si 4.104 0.940 0.561", "Si 3.695 -1.327 0.127", "Si 3.034 -1.443 -2.118", "Si 0.960 -0.368 -2.314", "Si -0.611 -1.418 -0.916", "Si -0.261 -0.920 1.362", "H -0.808 -1.814 2.425", "Si 0.593 1.163 2.027", "Si 1.917 -2.075 1.477", "O -2.148 -0.113 1.288", "O -2.638 0.288 2.597", "O -2.813 1.925 -0.330", "O -4.240 -1.284 0.332", "O -4.719 0.482 -1.255", "H 2.048 2.599 -2.698", "H -0.166 2.550 -1.778", "H 2.271 3.532 0.752", "H 4.678 1.123 1.925", "H 5.081 1.510 -0.410", "H 4.962 -2.100 0.311", "H 2.885 -2.861 -2.555", "H 4.037 -0.805 -3.018", "H 0.475 -0.453 -3.724", "H -0.460 -2.892 -1.092", "H -1.963 -1.069 -1.437", "H -0.474 2.174 2.301", "H 1.359 1.012 3.299", "H 1.785 -3.538 1.166", "H 2.452 -2.051 2.880", "H -2.345 1.216 2.662", "H -3.394 -0.898 0.758", "H -4.554 -0.396 -0.526", "H -2.086 2.140 -0.936", "H -4.913 -1.326 1.031", "H -2.463 1.212 0.274", "H -3.965 1.135 -1.008", "H -4.548 0.174 -2.162"], "intermediate 1": ["Si 1.973 1.692 -1.157", "Si 2.335 1.462 1.148", "Si 3.981 -0.164 1.528", "Si 3.188 -2.207 0.697", "Si 3.081 -1.957 -1.630", "Si 1.414 -0.378 -2.106", "Si -0.647 -1.111 -1.246", "Si -0.768 -0.911 1.102", "H -1.716 -1.751 1.904", "Si 0.347 0.822 2.229", "Si 1.012 -2.578 1.514", "O -2.366 0.263 0.758", "O -3.057 0.622 1.987", "O -4.445 -0.083 -0.862", "O -2.086 2.597 -0.453", "O -3.948 2.085 -2.012", "H 3.186 2.253 -1.819", "H 0.861 2.660 -1.397", "H 2.788 2.776 1.697", "H 4.239 -0.255 2.994", "H 5.266 0.227 0.878", "H 4.162 -3.290 1.034", "H 2.724 -3.247 -2.287", "H 4.389 -1.519 -2.197", "H 1.279 -0.212 -3.585", "H -0.797 -2.556 -1.592", "H -1.712 -0.390 -1.998", "H -0.473 2.053 2.415", "H 0.729 0.359 3.597", "H 0.628 -3.930 0.984", "H 1.182 -2.810 2.989", "H -3.405 -0.235 2.293", "H -2.101 1.726 0.050", "H -4.679 2.717 -1.895", "H -4.326 -0.853 -1.441", "H -1.217 2.646 -0.882", "H -3.649 -0.074 -0.251", "H -3.130 2.394 -1.393", "H -4.239 1.159 -1.596"], "saddle 2": ["Si -2.236 -2.210 1.171", "Si -2.380 0.054 1.767", "Si -3.976 1.122 0.422", "Si -3.284 0.973 -1.813", "Si -3.318 -1.297 -2.392", "Si -1.707 -2.414 -1.106", "Si 0.410 -1.481 -1.517", "Si 0.645 0.694 -0.652", "H 1.651 1.696 -1.279", "Si -0.288 1.081 1.473", "Si -1.079 1.777 -1.987", "O 2.415 0.544 -0.097", "O 2.812 -0.622 0.992", "O 4.401 -2.103 -0.413", "O 4.052 0.742 2.776", "O 3.367 2.844 1.217", "H -3.530 -2.895 1.454", "H -1.189 -2.882 1.993", "H -2.782 0.158 3.202", "H -4.094 2.549 0.837", "H -5.315 0.493 0.608", "H -4.238 1.727 -2.683", "H -3.000 -1.471 -3.838", "H -4.668 -1.887 -2.158", "H -1.684 -3.861 -1.476", "H 0.608 -1.432 -2.997", "H 1.442 -2.420 -0.988", "H -0.468 2.553 1.658", "H 0.613 0.628 2.573", "H -1.132 3.239 -1.665", "H -0.718 1.718 -3.440", "H 3.325 -0.104 1.721", "H 3.595 0.700 3.631", "H 2.608 3.380 1.496", "H 3.826 -2.588 -1.029", "H 3.850 1.640 2.408", "H 3.477 -1.174 0.453", "H 2.982 2.129 0.660", "H 5.008 -1.601 -0.982"], "the products' complex": ["Si -0.829 -0.547 -3.743", "Si 0.328 1.466 -3.403", "Si 2.633 1.030 -3.333", "Si 3.110 -0.453 -1.577", "Si 1.941 -2.458 -1.924", "Si -0.366 -2.030 -1.984", "Si -1.024 -1.072 0.057", "Si 0.137 0.945 0.417", "H -1.250 1.761 2.057", "Si -0.344 2.410 -1.361", "Si 2.442 0.505 0.460", "O -0.269 1.631 1.890", "O -1.170 -1.739 4.119", "O -3.492 -0.601 3.246", "O 0.614 0.333 4.143", "O -2.867 1.866 2.322", "H -2.293 -0.283 -3.809", "H -0.414 -1.156 -5.037", "H 0.030 2.413 -4.517", "H 3.384 2.302 -3.138", "H 3.072 0.433 -4.625", "H 4.576 -0.726 -1.535", "H 2.249 -3.418 -0.828", "H 2.375 -3.076 -3.208", "H -1.107 -3.308 -2.197", "H -0.738 -2.030 1.161", "H -2.491 -0.819 0.042", "H 0.360 3.706 -1.149", "H -1.808 2.692 -1.396", "H 3.194 1.770 0.694", "H 2.754 -0.423 1.584", "H 0.340 0.845 3.344", "H -0.885 -2.345 3.419", "H -4.097 -0.582 4.002", "H -2.661 -1.024 3.587", "H 1.523 0.051 3.957", "H -0.484 -1.023 4.128", "H -3.139 0.969 2.654", "H -3.338 1.982 1.483"], "saddle 3": ["Si -3.856 -0.367 0.178", "Si -3.151 1.570 1.291", "Si -2.334 0.924 3.391", "Si -0.428 -0.404 3.068", "Si -1.040 -2.324 1.866", "Si -1.981 -1.724 -0.198", "Si -0.396 -0.571 -1.495", "Si 0.584 1.219 -0.336", "H 1.206 2.426 -1.048", "Si -1.406 2.546 0.054", "Si 1.181 0.849 1.900", "O 3.380 -0.249 -1.218", "O 2.375 1.039 -1.140", "O 3.023 -1.022 -3.643", "O 2.730 -2.207 0.352", "O 2.121 1.518 -3.877", "H -4.872 -1.108 0.980", "H -4.485 -0.015 -1.127", "H -4.306 2.501 1.465", "H -1.969 2.124 4.197", "H -3.367 0.169 4.155", "H 0.134 -0.811 4.390", "H -2.022 -3.118 2.658", "H 0.153 -3.191 1.641", "H -2.392 -2.963 -0.924", "H 0.617 -1.556 -1.971", "H -1.080 -0.038 -2.709", "H -1.995 2.975 -1.254", "H -1.034 3.818 0.751", "H 1.307 2.173 2.579", "H 2.506 0.177 2.036", "H 3.031 -0.954 -0.572", "H 2.275 -1.637 -3.702", "H 3.222 -0.612 -2.169", "H 2.671 -0.151 -3.959", "H 1.901 -2.680 0.178", "H 2.710 -2.004 1.301", "H 2.761 2.174 -4.192", "H 2.225 1.501 -2.895"], "saddle 4": ["Si 3.070 1.336 3.041", "Si 3.687 -0.181 1.357", "Si 3.930 0.956 -0.683", "Si 1.919 2.020 -1.262", "Si 1.311 3.531 0.430", "Si 1.057 2.404 2.475", "Si -0.638 0.788 2.259", "Si 0.032 -0.686 0.569", "H -1.100 -1.856 0.413", "Si 2.007 -1.812 1.133", "Si 0.223 0.408 -1.492", "O -3.611 -3.449 -0.456", "O -2.168 -2.459 0.036", "O -3.651 -0.232 -3.000", "O -3.243 -2.920 -3.066", "O -3.681 -0.296 -0.283", "H 2.914 0.616 4.335", "H 4.142 2.356 3.203", "H 4.969 -0.848 1.723", "H 4.318 -0.006 -1.751", "H 5.012 1.971 -0.558", "H 2.085 2.749 -2.553", "H 2.366 4.573 0.569", "H 0.036 4.208 0.067", "H 0.678 3.372 3.544", "H -0.830 0.045 3.533", "H -1.928 1.424 1.873", "H 1.814 -2.551 2.409", "H 2.354 -2.782 0.060", "H -1.068 1.055 -1.842", "H 0.571 -0.578 -2.550", "H -3.216 -4.298 -0.194", "H -2.730 -1.623 -0.051", "H -2.843 0.199 -3.317", "H -3.484 -1.205 -3.104", "H -3.400 -3.184 -2.116", "H -3.905 -3.406 -3.579", "H -3.672 -0.163 -1.267", "H -3.327 0.525 0.093"]}, "run_times": ["search by a learned potential (OrbMol-v2) plus a model of solvation, 2 runs (39 atoms): 470 to 825 s each on 32 vCPUs (Intel Xeon).", "convergence of saddles, with the descents to their ends, by B3LYP-D4 in C-PCM water, in PySCF, 4 runs (39 atoms): 2,047 to 4,942 s each on 16 vCPUs (AMD EPYC, Intel Xeon).", "relaxation of the lowest candidates by B3LYP-D4 in C-PCM water, in PySCF, 6 runs (26 to 39 atoms): 52 to 1,396 s each on 16 vCPUs (AMD EPYC).", "vibrations by B3LYP-D4 in C-PCM water, in PySCF, 16 runs (26 to 39 atoms): 543 to 1,789 s each on 32 vCPUs (AMD EPYC, Intel Xeon).", "def2-TZVPD single points in PySCF, in four functionals in SMD water, and in ωB97M-V also in C-PCM and a vacuum, 8 runs (39 atoms): 726 to 1,209 s each on 16 vCPUs (AMD EPYC, Intel Xeon).", "search by a learned potential (OrbMol-v2) plus a model of solvation, 4 runs (13 to 27 atoms): 37 to 167 s each on 16 vCPUs (AMD EPYC).", "relaxation of the lowest candidates by B3LYP-D4 in C-PCM water, in PySCF, 3 runs (3 to 13 atoms): 17 to 130 s each on 4 vCPUs (AMD EPYC).", "vibrations by B3LYP-D4 in C-PCM water, in PySCF, 3 runs (3 to 13 atoms): 7 to 184 s each on 4 vCPUs (AMD EPYC, Intel Xeon).", "search by a learned potential (OrbMol-v2) plus a model of solvation, 2 runs (3 to 4 atoms): 10 to 60 s each on 4 vCPUs (AMD EPYC).", "def2-TZVPD single points in PySCF, in four functionals in SMD water, and in ωB97M-V also in C-PCM and a vacuum, 4 runs (3 to 26 atoms): 18 to 874 s each on 4 vCPUs (AMD EPYC, Intel Xeon).", "def2-TZVPD single points in PySCF, in four functionals in SMD water, and in ωB97M-V also in C-PCM and a vacuum (27 atoms): 598 s on 8 vCPUs (AMD EPYC)."]}